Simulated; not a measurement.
{"formula": "Hg2PCl2", "space_group": "C2/m", "property": "phonon spectrum", "method": {"name": "harmonic phonons by finite displacements in r²SCAN+rVV10", "program": "Our DFT code for the forces and phonopy 4.13 for the interpolation, with our own scripts for the force constants and sums", "known_error": "In our tests of r²SCAN, 11 of 136 crystals with a measured structure had an imaginary mode, and in 7 crystals whose lowest mode was at 20i to 73i cm⁻¹, VASP's lay within 9 cm⁻¹ of it."}, "notes": ["The force constants are from frozen waves at 6 distinct wavevectors, on a superlattice that is at least 11 Å across.", "The LO–TO splitting is from Born charges and ε∞ found by perturbation theory in our DFT code with r²SCAN.", "The zone's boundary is listed only where a wave doubles the cell.", "The dispersion's lines are in the reciprocal axes of the conventional cell, and run from Γ up to the wave that doubles the primitive cell. A point with * is interpolated, which is least sure for the lowest branches, and can make a real mode imaginary. At ζ = 0 the longitudinal modes have their shift for that direction.", "A negative frequency is an imaginary one.", "Wavevectors q are in the reciprocal axes of the conventional cell.", "The values leave out spin–orbit coupling.", "The remaining notes are on the crystal's structure and ground state.", "The gap in r²SCAN+rVV10 is typically 20 to 30% too narrow, by our tests."], "caution": "Some of these results are doubtful; see the notes after them.", "values": {"has_imaginary_modes": true, "most_imaginary_frequency_cm-1": -26, "most_imaginary_at": "q = (1, 0, 0)", "highest_frequency_cm-1": 489, "optical_frequencies_at_gamma_cm-1": [29, 30, 34, 38, 46, 47, 49, 58, 72, 76, 91, 94, 97, 100, 105, 152, 168, 168, 189, 247, 262, 308, 357, 359, 376, 382, 477], "frequencies_at_zone_boundary_cm-1": {"q = (1, 0, 0)": [-26, 24, 30, 30, 34, 44, 54, 62, 66, 68, 74, 86, 90, 112, 125, 125, 139, 140, 148, 152, 152, 182, 208, 267, 310, 335, 340, 402, 406, 489], "q = (1, 0, 1/2)": [-25, 24, 33, 35, 42, 48, 53, 57, 68, 71, 73, 86, 87, 102, 132, 136, 139, 140, 147, 151, 163, 164, 208, 264, 311, 335, 340, 402, 406, 489], "q = (1/2, 1/2, 1/2)": [9, 27, 32, 33, 49, 51, 53, 56, 60, 62, 69, 73, 81, 82, 87, 112, 127, 133, 157, 158, 166, 182, 232, 265, 306, 347, 353, 388, 396, 483], "q = (1/2, 1/2, 0)": [21, 26, 35, 35, 41, 50, 53, 58, 60, 67, 68, 70, 77, 85, 87, 115, 124, 142, 152, 156, 168, 182, 231, 265, 309, 347, 351, 387, 396, 483], "q = (0, 0, 1/2)": [21, 27, 27, 28, 30, 38, 43, 49, 49, 57, 66, 68, 80, 87, 88, 95, 99, 127, 152, 168, 169, 184, 246, 266, 316, 357, 361, 376, 382, 477]}, "dispersion_cm-1": {"(ζ, 0, 0)": {"ζ = 0": [0, 0, 0, 29, 32, 34, 37, 46, 49, 57, 58, 72, 91, 93, 94, 100, 100, 130, 152, 168, 174, 189, 250, 266, 308, 357, 359, 376, 382, 477], "ζ = 1/2*": [19, 24, 26, 31, 40, 53, 54, 56, 57, 65, 70, 76, 82, 85, 108, 111, 118, 136, 150, 164, 166, 181, 233, 265, 310, 342, 349, 394, 395, 483], "ζ = 1": [-26, 24, 30, 30, 34, 44, 54, 62, 66, 68, 74, 86, 90, 112, 125, 125, 139, 140, 148, 152, 152, 182, 208, 267, 310, 335, 340, 402, 406, 489]}, "(0, ζ, 0)": {"ζ = 0": [0, 0, 0, 29, 30, 34, 37, 46, 47, 50, 61, 75, 91, 94, 97, 100, 105, 114, 160, 168, 168, 189, 247, 262, 308, 359, 361, 376, 382, 477], "ζ = 1/2*": [18, 20, 26, 34, 39, 43, 51, 57, 58, 64, 68, 75, 77, 97, 109, 114, 117, 119, 158, 158, 167, 185, 231, 264, 308, 349, 349, 392, 392, 483], "ζ = 1": [-26, 24, 30, 30, 34, 44, 54, 62, 66, 68, 74, 86, 90, 112, 125, 125, 139, 140, 148, 152, 152, 182, 208, 267, 310, 335, 340, 402, 406, 489]}, "(0, 0, ζ)": {"ζ = 0": [0, 0, 0, 29, 31, 34, 37, 46, 49, 58, 60, 72, 76, 91, 94, 100, 102, 118, 152, 168, 168, 189, 251, 277, 308, 357, 361, 376, 382, 477], "ζ = 1/4*": [13, 18, 26, 30, 35, 38, 41, 45, 48, 57, 69, 69, 76, 85, 91, 95, 102, 123, 152, 168, 168, 187, 252, 267, 313, 357, 362, 376, 382, 477], "ζ = 1/2": [21, 27, 27, 28, 30, 38, 43, 49, 49, 57, 66, 68, 80, 87, 88, 95, 99, 127, 152, 168, 169, 184, 246, 266, 316, 357, 361, 376, 382, 477]}}, "density_of_states": {"bin_width_cm-1": 25, "percent_of_modes": [4, 16, 17, 10, 7, 5, 9, 3, 1, 2, 3, 0, 3, 4, 3, 6, 1, 0, 0, 3], "percent_imaginary": 1.0}, "mean_frequency_cm-1": null, "zero_point_energy_meV_per_atom": null, "vibrational_entropy_J_per_K_mol_atoms": null, "isochoric_heat_capacity_J_per_K_mol_atoms": null}, "structure": {"cell": {"a": 8.66, "b": 7.97, "c": 7.685, "beta": 117.33}, "sites": [["Hg", "4e", 0.25, 0.25, 0], ["Hg", "4i", 0.2164, 0, 0.4281], ["P", "4i", 0.141, 0, 0.0858], ["Cl", "4h", 0, 0.2243, 0.5], ["Cl", "4i", 0.3946, 0, 0.7807]], "relaxed_in": "r²SCAN+rVV10", "starting_structure": "a calculated one from the Materials Project"}, "ground_state": {"method": "r²SCAN+rVV10", "program": "our DFT code", "energy_above_hull_meV_per_atom": 0, "magnetic_order": "none"}, "notes_on_the_results": {"notes": ["There are imaginary modes at 2 of the 6 wavevectors that were calculated. The lowest calculated mode is 26i cm⁻¹ at the zone-boundary point q = (1, 0, 0). It has 50% of its kinetic energy on Cl and 49% on Hg. Cl moves furthest. So the crystal would distort at 0 K, unless zero-point motion prevents it. Heat can make such a structure stable, which harmonic phonons can't show.", "The optical frequencies at Γ are without the shift of the longitudinal modes, which takes none above the highest.", "The sums over the modes don't count as values, since they need every mode to be real. With every imaginary mode, which is 1.0% of all, taken as a real one of the same size, the sums over the zone give a mean frequency of 154 cm⁻¹, a zero-point energy of 28.7 meV per atom, and at 298 K an entropy of 42.6 and a heat capacity of 23.2 J/(K·mol of atoms). The lowest gap in the spectrum runs from 189 to 208 cm⁻¹."]}, "run_times": {"this_property": ["Our DFT code, r²SCAN+rVV10 single point (10 atoms, 96 k-points): 20 s on 4 vCPUs (AMD EPYC).", "Our DFT code, r²SCAN+rVV10 single point, 83 runs: from 7 s (10 atoms, 96 k-points) to 26 s (20 atoms, 48 k-points) on 16 vCPUs, summing to 23 min.", "Our DFT code, r²SCAN DFPT permittivity and Born charges with their ground state (10 atoms, 64 k-points, further k-points of its own for the field's response): 41 s on 16 vCPUs (AMD EPYC).", "phonopy, phonon spectrum and thermal properties from given force constants (10 atoms): 4 s on 4 vCPUs (AMD EPYC).", "phonopy, phonon density of states from given force constants (10 atoms): 3 s on 4 vCPUs (AMD EPYC).", "phonopy, phonon dispersion from given force constants (10 atoms): 2 s on 4 vCPUs (AMD EPYC).", "Together these used 6.3 vCPU-hours."]}}